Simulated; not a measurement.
{"formula": "KGaPu2Cl8", "space_group": "P2/m", "property": "relaxed structure and formation energy", "method": {"name": "r²SCAN+U (U = 1 eV on Pu)", "program": "dft", "known_error": "On 18 oxides and halides of Np and Pu in our tests, each left out of the fit of its elements' energies, it missed measured formation enthalpies by 0.04 eV per atom on average, but, partly against estimated enthalpies, it put some halides 0.05 to 0.27 too low."}, "notes": ["A learned potential took the relaxation's first steps, and DFT finished it. No distortion of lower symmetry was looked for, except any that an order of spins or orbitals brings, so the crystal may be unstable against one.", "The values with spin–orbit coupling rest on a further run, with no atom moved and the spins started along c. All the others leave it out.", "The hull is built from a list of measured and predicted phases of these elements, in the same method. Most of those were relaxed by a learned potential and then loosely by DFT, which in a few left the potential's cell as it was.", "The energies of the metals with a U, and of O₂, F₂ and Cl₂, each have a shift that is fitted to measured formation enthalpies.", "The density takes Pu's mass number as 244.", "A label such as Cl1 counts that element's sites, in the structure's order.", "The formation energy is relative to bcc K, α-Ga, Pu's fitted energy and Cl₂'s fitted energy.", "Our list of phases has no other structure of this formula, so none was compared.", "The moments on plutonium are the spins alone, without the orbital moment, which opposes the spin and is usually as large or larger. The real moments on plutonium, and their order, may be quite different, or they may vanish. With five 5f electrons plutonium's real moment is about 1 μB at most, and with six it is zero, so a larger spin here doesn't mean a larger real moment.", "Plutonium has no stable isotope, so this crystal is radioactive.", "Its gap is called direct or indirect in the zone of the magnetic cell, which is twice as large as the crystal's primitive cell and folds its bands.", "The formation energy isn't corrected for spin–orbit coupling.", "In our tests on NpO₂ and PuO₂, the gap in r²SCAN+U was 0.9 to 1.4 eV too narrow (against the measured gaps in McCleskey et al., J. Appl. Phys. 113, 013515, 2013).", "With spin–orbit coupling a gap in r²SCAN+U is usually too narrow, so it needn't be nearer the real one than the gap without.", "r²SCAN+U can choose the wrong magnetic order, or give one to a crystal that really has none."], "caution": "Some of these results are doubtful; see the notes after them.", "values": {"formation_energy_eV_per_atom": -2.09, "energy_above_hull_meV_per_atom": 98, "band_gap_eV": 1.98, "gap_is_direct": false, "least_direct_gap_eV": 2.0, "density_g_per_cm3": 3.73, "volume_Å3_per_atom": 32.7, "magnetic_order": "antiferromagnetic", "kind_of_order_is_decided_in_this_method": true, "net_moment_μB_per_formula_unit": 0.0, "band_gap_with_spin_orbit_eV": 1.83, "dimensions_of_bonding": 3, "is_polar": false, "nearest_neighbours_Å": {"Pu–Cl": 2.67, "Ga–Cl": 2.94, "K–Cl": 3.05}, "neighbours": {"K": "6 Cl (4 at 3.05 and 2 at 3.20 Å) [KCl₆ octahedron, angles 84 to 96°]", "Ga": "6 Cl (4 at 2.94 and 2 at 3.17 Å) [GaCl₆ octahedron, angles 84 to 96°]", "Pu": "6 Cl (2 at 2.67, 2 at 2.79 and 2 at 2.80 Å) [PuCl₆ octahedron, angles 77 to 102°]", "Cl1": "2 Pu at 2.80 Å (103° apart) and 1 K at 3.20 Å", "Cl2": "2 Pu at 2.79 Å (101° apart) and 1 Ga at 3.17 Å", "Cl3": "1 Pu at 2.67 Å, 1 Ga at 2.94 Å and 1 K at 3.05 Å"}, "lowest_mixture_of_other_formulas": [{"formula": "PuCl3", "space_group": "P6_3/m", "share_of_atoms": 0.556, "formation_energy_eV_per_atom": -2.461, "structure_is_from": "the Materials Project"}, {"formula": "K2PuCl5", "space_group": "Pnma", "share_of_atoms": 0.222, "formation_energy_eV_per_atom": -2.403, "structure_is_from": "the Materials Project"}, {"formula": "KGaCl4", "space_group": "P2_1/c", "share_of_atoms": 0.167, "formation_energy_eV_per_atom": -1.722, "structure_is_from": "the Materials Project"}, {"formula": "Ga", "share_of_atoms": 0.056}], "energy_above_that_mixture_meV_per_atom": 98}, "structure": {"cell": {"a": 6.814, "b": 8.665, "c": 6.656, "beta": 93.15}, "sites": [["K", "1a", 0, 0, 0], ["Ga", "1b", 0, 0.5, 0], ["Pu", "2l", 0.5, 0.2523, 0.5], ["Cl", "2m", 0.2872, 0, 0.6353], ["Cl", "2n", 0.2851, 0.5, 0.6397], ["Cl", "4o", 0.2655, 0.2583, 0.165]], "relaxed_in": "r²SCAN+U (U = 1 eV on Pu)", "before_relaxation": {"source": "a calculated one from the Alexandria database", "space_group": "P2/m", "cell": {"a": 6.812, "b": 8.543, "c": 6.991, "beta": 92.92}, "sites": [["K", "1a", 0, 0, 0], ["Ga", "1b", 0, 0.5, 0], ["Pu", "2l", 0.5, 0.2525, 0.5], ["Cl", "2m", 0.2974, 0, 0.6455], ["Cl", "2n", 0.295, 0.5, 0.6496], ["Cl", "4o", 0.2506, 0.2604, 0.1934]]}}, "notes_on_the_results": {"notes": ["The lowest orders that were compared lie within 1 meV per magnetic atom of each other, so in this method the crystal would order only below about 10 K, if at all, unless other pairs of spins couple more strongly.", "Through its 6 Cl, Ga shares corners with 8 Pu. Through its 6 Cl, Pu shares edges with 2 Pu, and corners with 4 Ga. That count leaves out K.", "Occupations of the f shells' natural orbitals, out of 1 for each spin, with U = 1 eV on Pu: Pu, majority 1.00, 0.99 × 4, 0.09, 0.06 and minority 0.05, 0.04, 0.03, 0.02, 0.01 × 2, 0.00. These 5f orbitals are found without spin–orbit coupling, which would mix them, so the real states are combinations of them.", "The electrons with a U may settle in several states, and this is the lowest that a search found in this cell."]}, "run_times": {"relaxation_and_ground_state": ["The learned potential PET-OMat, first guess at the structure, which DFT may not use (12 atoms): 10 s on 4 vCPUs (Intel Xeon).", "r²SCAN+U single point, 23 runs (spin-polarised): from 40 s (24 atoms, 8 k-points, light settings) to 2.5 min (24 atoms, 12 k-points, light settings) on 4 vCPUs (Intel Xeon), summing to 33 min.", "r²SCAN+U search for the lowest filling of the orbitals, 2 runs (spin-polarised, light settings): 39 s (24 atoms, 4 k-points) and 1.7 min (12 atoms, 8 k-points) on 4 vCPUs (Intel Xeon).", "r²SCAN+U relaxation, 3 runs (spin-polarised): from 78 s (12 atoms, 96 k-points, 2 steps) to 4.7 min (12 atoms, 24 k-points, 23 steps) on 16 vCPUs (Intel Xeon), summing to 8.2 min.", "r²SCAN+U single point with band energies, 3 runs (24 atoms, spin-polarised): from 38 s (12 k-points, bands at 13 k-points) to 2.4 min (48 k-points, bands at 63 k-points) on 16 vCPUs (Intel Xeon), summing to 4.3 min.", "r²SCAN+U+SOC single point with band energies (24 atoms, 12 k-points, bands at 13 k-points): 16 min on 16 vCPUs (Intel Xeon).", "r²SCAN+U+SOC single point with band energies (24 atoms, 12 k-points, with a search for the band edges over many further k-points): 41 min on 32 vCPUs (Intel Xeon).", "Together these used 32 vCPU-hours."]}}